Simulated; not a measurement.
{"title": "First ligand exchange, on α-cristobalite SiO₂(101) with 4.9 single silanols per nm²: SnCl₄ binds at O–H and loses Cl as HCl", "sort": "first ligand exchange", "process": "Steps of this sort occur in a precursor's half-cycle of atomic layer deposition. These molecules and this surface are one of many combinations that were calculated for comparison, and need not be a working process.", "equation": "O–H* + SnCl₄ → O–SnCl₃* + HCl", "notation": "A star marks what is bound to the surface.", "surface": "α-cristobalite SiO₂(101) with 4.9 single silanols per nm²", "molecules": ["SnCl₄, tin tetrachloride", "HCl, hydrogen chloride"], "series": [{"series": "on several surfaces: SnCl₄ binds at X–H and loses Cl as HCl", "what_changes": "the surface", "here": "α-cristobalite SiO₂(101) with 4.9 single silanols per nm²"}, {"series": "on α-cristobalite SiO₂(101) with 4.9 single silanols per nm²: MCl₄ binds at O–H and loses Cl as HCl", "what_changes": "the central atom M", "here": "Sn"}, {"series": "on α-cristobalite SiO₂(101) with 4.9 single silanols per nm²: SnL₄ binds at O–H and loses L as HL", "what_changes": "the ligand L", "here": "Cl"}, {"series": "on α-cristobalite SiO₂(101) with 4.9 single silanols per nm²: a precursor of Sn binds at O–H and loses Cl as HCl", "what_changes": "the rest of the precursor", "here": "SnCl₄"}], "method": {"slab": "The slab was cut from the bulk crystal, with two sheets of tetrahedra. Its lowest layers are held at the bulk's places, and their cut bonds are capped with H. Its top was annealed with the learned potential PET-MAD-S 1.6, and r²SCAN+rVV10 then chose among several forms. The cell has r²SCAN+rVV10's own lattice constants. For this record DFT relaxed all but the 40 held atoms of the slab's 112 (Si₃₂H₁₆O₆₄), in a periodic cell of 12.86 by 12.86 Å at 99° (1.63 nm²) that is 25 Å high. Any DFT that went into making the slab beforehand, as for its lattice constants, was done in our DFT code, another plane-wave PAW code.", "dft": "Plane-wave PAW DFT in VASP 6.6.1, with a cutoff of 500 eV, the Γ point alone, Gaussian smearing of 0.01 eV and a dipole correction. Each gas is one molecule in a box, at the same cutoff. The PAW datasets are VASP's Cl_h, H_GW, O_GW_new, Si and Sn_d, whose projectors are applied in real space on slabs. Structures were converged on r²SCAN+rVV10's own forces, to 0.03 eV/Å unless a doubt says otherwise, by our optimiser, in which a learned potential only chooses the next point. Each energy is then a single point from a fresh start, with its total moment held at a whole number. Where a closed shell on a slab had orbitals that polarise easily, or a narrow gap, a start with opposed moments was tried too, and a triplet if that won, if the gap was narrow or, in r²SCAN+rVV10, if one atom had filled and empty levels close together. A molecule with a small gap was tried at other total moments. Other methods began from r²SCAN+rVV10's moments, and on a slab kept an open shell's total. The lowest state is given, and that search can miss a lower one. The values in HSE06-D3(BJ), rev-vdW-DF2 and RPBE are such single points on r²SCAN+rVV10's structures, and not those methods' own minima or saddles. RPBE has no dispersion term, so can put a state that dispersion binds, as it does a large adsorbed molecule, far too high. Short launches in RPBE start each run, seed its spins, and print the charges of r²SCAN+rVV10's orbitals, which they then hold still. Their energies and forces, of which VASP can warn, aren't used.", "search": "Paths were searched with the potential PET-MAD (PET-MAD-S 1.6, learned from r²SCAN without spin), with D3(BJ) added. From 16 choices of reacting atoms it relaxed 199 poses with the bonds half made, tried to climb from 33 of them to saddles, and drove the bonds from 20 other starts, and found 46 paths, repeats included. The choices were of these sorts: at an OH bonded to one Si, with that group's own hydrogen; at an OH bonded to one Si, with the proton of a neighbour, an OH bonded to one Si; at an OH bonded to one Si, with that group's own hydrogen, from a start that also touches an OH bonded to one Si. A second learned potential made 157 further searches for saddles and relaxed 200 poses of the adsorbed gas. The path that is given began as the second potential's proposal. 10 of the lowest paths were then tried in DFT. Each saddle has a negative curvature in DFT, and was followed down on both sides. A lower path, or another reaction altogether, may exist. Any barrier between the gas and the path's start wasn't searched for in DFT.", "clusters": "A value “on a cluster” is the slab's in HSE06-D3(BJ), plus the named method's less HSE06-D3(BJ)'s on H8Cl4O2Si2Sn, which is cut from each structure around the reacting atoms, with H on its 6 cut bonds. A gas is its own cluster. Those runs are PySCF's, all-electron and scalar-relativistic (X2C), with density fitting and no counterpoise correction. The functionals are in x2c-TZVPPall with added diffuse functions, and the VV10 and rVV10 terms are evaluated on densities that were converged without them. CCSD(T) is on restricted Hartree–Fock orbitals in x2c-TZVPPall, with a frozen core, and without the empty natural orbitals that MP2 and HSE06 hardly fill. MP2 adds those orbitals and the step to x2c-QZVPPall with diffuse functions, without extrapolating. Whatever the cluster leaves out, such as most of a molecule's binding by dispersion, stays the hybrid's. As a test of the cut, the change from r²SCAN+rVV10 to HSE06-D3(BJ) in the barrier differs by 0.07 eV between cluster and slab, or 8% of that value. In six other cases, ωB97M-V's values on a cluster lay a mean 0.07 eV (6%) from its values on the whole slab in our DFT code, mostly binding more, and 0.19 eV (25%) for one adsorption.", "zero_point_terms": "They are harmonic, from the vibrations of 11 atoms at and around the reacting bonds, with all the others held. Each is for r²SCAN+rVV10's own states, and needn't suit a method whose value is between others. DFT's are from central differences of 0.03 Å, which soften the turning of an X–H, so that a free H₂'s or HF's reads up to about 200i cm⁻¹. "}, "known_errors": ["This sort of step missed our check against measurements. Against 4 measured apparent activation energies, of silanes with silica's OH and of water with Al–CH₃, with zero-point terms added, r²SCAN+rVV10 was off by 0.27 eV on average (31% of their mean size), and too low in 2. On the same structures the error was 0.26 eV (30%) in HSE06-D3(BJ), 0.28 eV (33%) in rev-vdW-DF2, 0.48 eV (56%) in RPBE. Of 5 differences over 0.3 eV between those cases, r²SCAN+rVV10 had the right sign in 3, and was off by 0.45 eV (55%) on average. One reference was measured in supercritical CO₂, and one is our slope through two measured rates. No barrier of a metal precursor, or on a nitride, was checked. As a rough test of energies, one molecule's ligand exchanges in r²SCAN+rVV10 released this share of a whole cycle's measured heat, which includes the film's condensation: 72% for Al₂O₃. These checks, and any counts of repeated searches, are from calculations in our DFT code, another code. On our DFT code's structures for 81 cases, VASP's barriers and energies differed from that code's by a mean 0.016 eV in r²SCAN+rVV10 (1.4% of their mean size), by 0.009 eV or less in HSE06-D3(BJ) and RPBE (under 1%), and by 0.031 eV in rev-vdW-DF2 (3%). In the 38 quickest of 64 cases that were repeated whole, r²SCAN+rVV10's values differed by a median 0.013 eV (1%). But three of those searches ended with another path or site, and had values up to fourfold, or 1.5 eV, apart.", "In 97 random steps of this kind, searched with one potential, a second search with twice the tries found a path more than 0.1 eV lower, or one with no barrier, in 16, where barriers averaged 0.9 eV. Three slower ones hadn't ended, and neither search can find a mechanism that wasn't among its routes.", "In our DFT code, a finer k-mesh moved barriers and reaction energies by under 0.01 eV on average (under 1%), and by 0.17 eV at most.", "Energies are electronic ones, extrapolated to no smearing, with no zero-point, thermal or entropy terms and no spin–orbit coupling. They hold for this slab and coverage, and the slab's size wasn't varied for this case."], "reacting_bonds": {"site_and_mechanism": "at an OH bonded to one Si, with the proton of a neighbour, an OH bonded to one Si", "bonds_to_form": ["H109–Cl114", "Sn113–O98"], "bonds_to_break": ["O105–H109"], "pairs_that_the_search_drew_together": ["H102–O105"], "bonds_free_to_break_or_stay": ["Sn113–Cl114", "O98–H102"]}, "outcome": "Two saddles were found on the path. The path's largest rise is from the adsorbed complex to the products apart.", "values": [{"quantity": "barrier", "definition": "The energy of saddle 1 less that of the adsorbed complex. It's the path's largest rise from a minimum to a later saddle. The path itself starts 0.16 eV above the latter, and no barrier between those two was calculated.", "eV": {"r²SCAN+rVV10": 0.85, "CCSD(T) on a cluster": 0.92, "HSE06-D3(BJ)": 0.85, "rev-vdW-DF2": 0.84, "RPBE": 1.07, "ωB97M-V on a cluster": 0.89}, "agreement": "The slab's 3 methods with dispersion span 0.01 eV, or 1% of r²SCAN+rVV10's value.", "zero_point_term_to_add_eV": {"r²SCAN+rVV10": -0.03}}, {"quantity": "saddle's energy from the gas", "definition": "The energy of saddle 1 less that of the reactants apart. It's negative where the saddle lies below the gas's level.", "eV": {"r²SCAN+rVV10": 0.19, "CCSD(T) on a cluster": 0.27, "HSE06-D3(BJ)": 0.16, "rev-vdW-DF2": 0.3, "RPBE": 1.29, "ωB97M-V on a cluster": 0.18}, "agreement": "The slab's 3 methods with dispersion agree on the sign, and span 0.14 eV, or 74% of r²SCAN+rVV10's value. RPBE, without dispersion, has the same sign as r²SCAN+rVV10.", "zero_point_term_to_add_eV": {"r²SCAN+rVV10": -0.01}}, {"quantity": "reverse barrier", "definition": "The energy of saddle 1 less that of the path's end. It's the largest such rise on the way back from the path's end.", "eV": {"r²SCAN+rVV10": 0.29, "CCSD(T) on a cluster": 0.46, "HSE06-D3(BJ)": 0.38, "rev-vdW-DF2": 0.31, "RPBE": 0.5, "ωB97M-V on a cluster": 0.39}, "agreement": "The slab's 3 methods with dispersion span 0.09 eV, or 31% of r²SCAN+rVV10's value.", "zero_point_term_to_add_eV": {"r²SCAN+rVV10": 0.06}}, {"quantity": "largest rise", "definition": "Each method's own largest rise from one state to a later one, between the reactants and the products, among the states that it calculated. In r²SCAN+rVV10 it's from the adsorbed complex to the products apart.", "eV": {"r²SCAN+rVV10": 0.98, "CCSD(T) on a cluster": 0.92, "HSE06-D3(BJ)": 0.86, "rev-vdW-DF2": 0.91, "RPBE": 1.29, "ωB97M-V on a cluster": 0.89}, "agreement": "The slab's 3 methods with dispersion span 0.12 eV, or 12% of r²SCAN+rVV10's value.", "zero_point_term_to_add_eV": {"r²SCAN+rVV10": -0.17}}, {"quantity": "adsorption energy", "definition": "The energy of the adsorbed complex less that of the reactants apart. It's negative where the gas binds, before it reacts. Places near the reacting sites were searched, and DFT also began from the lowest pose of a separate search over the whole face.", "eV": {"r²SCAN+rVV10": -0.66, "CCSD(T) on a cluster": -0.65, "HSE06-D3(BJ)": -0.69, "rev-vdW-DF2": -0.55, "RPBE": 0.22, "ωB97M-V on a cluster": -0.71}, "agreement": "The slab's 3 methods with dispersion agree on the sign, and span 0.14 eV, or 21% of r²SCAN+rVV10's value. RPBE, without dispersion, has the opposite sign to r²SCAN+rVV10.", "zero_point_term_to_add_eV": {"r²SCAN+rVV10": 0.02}}, {"quantity": "reaction energy", "definition": "The energy of the products apart less that of the reactants apart. It's negative where the step releases energy. The surface after was relaxed from this path's end, and may not be in its lowest form.", "eV": {"r²SCAN+rVV10": 0.32, "CCSD(T) on a cluster": 0.09, "HSE06-D3(BJ)": 0.17, "rev-vdW-DF2": 0.37, "RPBE": 0.68, "ωB97M-V on a cluster": 0.14}, "agreement": "The slab's 3 methods with dispersion agree on the sign, and span 0.20 eV, or 62% of r²SCAN+rVV10's value. RPBE, without dispersion, has the same sign as r²SCAN+rVV10.", "zero_point_term_to_add_eV": {"r²SCAN+rVV10": -0.14}}, {"quantity": "reaction energy to the lowest product found", "definition": "The same equation's energy, to the lowest product of a separate search over sites and conformers, which a learned potential proposed and DFT relaxed. No path to that product was calculated. This case's series take this value. Its route or site, before it relaxed: at an OH bonded to one Si, with that group's own hydrogen. In it O98 is bonded to Si74 and Sn113; Sn113 is bonded to O98, Cl117, Cl114, Cl116 and O105. It's the lower of the two in r²SCAN+rVV10, but in RPBE the product of the plain reaction energy lies lower.", "eV": {"r²SCAN+rVV10": 0.2, "HSE06-D3(BJ)": 0.18, "rev-vdW-DF2": 0.28, "RPBE": 0.91}, "agreement": "The slab's 3 methods with dispersion agree on the sign, and span 0.10 eV, or 50% of r²SCAN+rVV10's value. RPBE, without dispersion, has the same sign as r²SCAN+rVV10."}, {"quantity": "reaction energy before anything leaves", "definition": "The energy of the path's end less that of the reactants apart.", "eV": {"r²SCAN+rVV10": -0.11, "CCSD(T) on a cluster": -0.19, "HSE06-D3(BJ)": -0.23, "rev-vdW-DF2": -0.01, "RPBE": 0.79, "ωB97M-V on a cluster": -0.21}, "agreement": "The slab's 3 methods with dispersion agree on the sign, and span 0.22 eV, or 200% of r²SCAN+rVV10's value. RPBE, without dispersion, has the opposite sign to r²SCAN+rVV10.", "zero_point_term_to_add_eV": {"r²SCAN+rVV10": -0.07}}, {"quantity": "desorption energy of what leaves", "definition": "The energy of the products apart less that of the path's end. It includes the surface's relaxation afterwards, and no barrier to it was searched for.", "eV": {"r²SCAN+rVV10": 0.43, "CCSD(T) on a cluster": 0.28, "HSE06-D3(BJ)": 0.4, "rev-vdW-DF2": 0.38, "RPBE": -0.11, "ωB97M-V on a cluster": 0.35}, "agreement": "The slab's 3 methods with dispersion agree on the sign, and span 0.05 eV, or 12% of r²SCAN+rVV10's value. RPBE, without dispersion, has the opposite sign to r²SCAN+rVV10.", "zero_point_term_to_add_eV": {"r²SCAN+rVV10": -0.08}}], "rate_constants": {"about": "log₁₀ of rates in s⁻¹ over one saddle at one site, by harmonic transition-state theory. Each takes its method's energies, and r²SCAN+rVV10's quantum vibrations of the atoms that the zero-point terms cover, with those under 50 cm⁻¹ raised to that. The spread is that of the methods with dispersion. It isn't the whole error, since tunnelling, other paths, anharmonic motion and the other atoms' entropy are left out. None is given where a barrier is too low for the theory, or from a molecule that the method binds by under 3kT. They haven't been checked against measurements, and aren't rates of growth or etching.", "tables": [{"of": "From the gas over saddle 1. It's for a free site and an ideal gas at 1 Torr, and holds while adsorbed molecules mostly desorb again. None is given where they would mostly fill the site. The products lie above this saddle, so the whole step can be far slower.", "rates": [{"celsius": 100, "log10_per_second": {"r²SCAN+rVV10": -2.7, "CCSD(T) on a cluster": -3.7, "HSE06-D3(BJ)": -2.3, "rev-vdW-DF2": -4.1, "RPBE": -17.6, "ωB97M-V on a cluster": -2.6}, "spread_in_decades": 1.8}, {"celsius": 200, "log10_per_second": {"r²SCAN+rVV10": -2.0, "CCSD(T) on a cluster": -2.9, "HSE06-D3(BJ)": -1.7, "rev-vdW-DF2": -3.2, "RPBE": -13.8, "ωB97M-V on a cluster": -2.0}, "spread_in_decades": 1.5}, {"celsius": 300, "log10_per_second": {"r²SCAN+rVV10": -1.6, "CCSD(T) on a cluster": -2.3, "HSE06-D3(BJ)": -1.3, "rev-vdW-DF2": -2.6, "RPBE": -11.3, "ωB97M-V on a cluster": -1.6}, "spread_in_decades": 1.3}, {"celsius": 400, "log10_per_second": {"r²SCAN+rVV10": -1.3, "CCSD(T) on a cluster": -1.9, "HSE06-D3(BJ)": -1.1, "rev-vdW-DF2": -2.1, "RPBE": -9.5, "ωB97M-V on a cluster": -1.2}, "spread_in_decades": 1.0}]}, {"of": "From the adsorbed complex over saddle 1. The molecule can desorb instead, so this doesn't rank gases by how readily they react. The products lie above this saddle, so the whole step can be far slower.", "rates": [{"celsius": 100, "log10_per_second": {"r²SCAN+rVV10": 1.2, "CCSD(T) on a cluster": 0.3, "HSE06-D3(BJ)": 1.2, "rev-vdW-DF2": 1.2, "RPBE": null, "ωB97M-V on a cluster": 0.6}, "spread_in_decades": 0.9}, {"celsius": 200, "log10_per_second": {"r²SCAN+rVV10": 3.5, "CCSD(T) on a cluster": 2.8, "HSE06-D3(BJ)": 3.5, "rev-vdW-DF2": 3.5, "RPBE": null, "ωB97M-V on a cluster": 3.0}, "spread_in_decades": 0.7}, {"celsius": 300, "log10_per_second": {"r²SCAN+rVV10": 5.0, "CCSD(T) on a cluster": 4.4, "HSE06-D3(BJ)": 5.0, "rev-vdW-DF2": 5.0, "RPBE": null, "ωB97M-V on a cluster": 4.6}, "spread_in_decades": 0.6}, {"celsius": 400, "log10_per_second": {"r²SCAN+rVV10": 6.0, "CCSD(T) on a cluster": 5.5, "HSE06-D3(BJ)": 6.0, "rev-vdW-DF2": 6.1, "RPBE": null, "ωB97M-V on a cluster": 5.7}, "spread_in_decades": 0.6}]}, {"of": "Backwards from the path's end over saddle 1. The molecule can desorb instead, so this doesn't rank gases by how readily they react.", "rates": [{"celsius": 100, "log10_per_second": {"r²SCAN+rVV10": 7.3, "CCSD(T) on a cluster": 5.0, "HSE06-D3(BJ)": 6.1, "rev-vdW-DF2": 7.1, "RPBE": null, "ωB97M-V on a cluster": 6.0}, "spread_in_decades": 2.3}, {"celsius": 200, "log10_per_second": {"r²SCAN+rVV10": 8.3, "CCSD(T) on a cluster": 6.5, "HSE06-D3(BJ)": 7.3, "rev-vdW-DF2": 8.1, "RPBE": null, "ωB97M-V on a cluster": 7.2}, "spread_in_decades": 1.8}, {"celsius": 300, "log10_per_second": {"r²SCAN+rVV10": 8.9, "CCSD(T) on a cluster": 7.4, "HSE06-D3(BJ)": 8.1, "rev-vdW-DF2": 8.8, "RPBE": null, "ωB97M-V on a cluster": 8.1}, "spread_in_decades": 1.5}, {"celsius": 400, "log10_per_second": {"r²SCAN+rVV10": 9.4, "CCSD(T) on a cluster": 8.1, "HSE06-D3(BJ)": 8.7, "rev-vdW-DF2": 9.2, "RPBE": null, "ωB97M-V on a cluster": 8.6}, "spread_in_decades": 1.3}]}]}, "notes": ["Where two minima follow each other on the path, the saddle between them wasn't located. They can differ in conformation or in bonding.", "HSE06-D3(BJ)'s exact exchange is on VASP's coarser grid (PRECFOCK = Fast). "], "states": {"about": "All of these are r²SCAN+rVV10's, unless a key names another method. An atom's number is its place in the cell, and a bonded neighbour is any atom within about 1.3 times the sum of the covalent radii, which at a saddle can be a mere contact. Energies count from the surface before the step, with any arriving gas far away. An imaginary wavenumber is from DFT's curvature along a direction that the optimiser's model gave, so its size is roughly a lower limit. Stiff vibrations are the harmonic ones above 1300 cm⁻¹, of the atoms around the reacting bonds alone. A slab's gap and edges are those of the whole thin slab at its k-points, surface states and underside included, so they aren't the material's own. Where a molecule has no bound empty level, its LUMO is a state of its box. The dipole is the whole cell's, and is positive where its positive end is on top. Bader's charges are from VASP's smooth valence density, in basins that critic2 found, and in tests lay up to 0.23 e from those of our DFT code (about 6% of Si's, and 10% of H's). ", "in_order": [{"state": "the surface before the step", "is": "a minimum", "lengths_Å": {"O105–H109": 0.96, "H102–O105": 2.31, "O98–H102": 0.97}, "stiff_vibrations_per_cm": [3705, 3773], "bonded_neighbours_Å": {"O98": "H102 0.97, Si74 1.63", "H102": "O98 0.97", "O105": "H109 0.96, Si81 1.63", "H109": "O105 0.96"}, "bader_charges_e": {"O98": -1.49, "H102": 0.69, "O105": -1.47, "H109": 0.68}, "gap_eV": {"r²SCAN+rVV10": 6.71, "HSE06-D3(BJ)": 7.75}, "band_edges_from_the_vacuum_eV": {"r²SCAN+rVV10": {"highest_filled": -8.31, "lowest_empty": -1.59}, "HSE06-D3(BJ)": {"highest_filled": -9.19, "lowest_empty": -1.44}}, "dipole_e_Å": -0.1}, {"state": "the arriving gas", "is": "a molecule of SnCl₄", "lengths_Å": {"Sn113–Cl114": 2.3}, "bonded_neighbours_Å": {"Sn113": "Cl117 2.30, Cl116 2.30, Cl114 2.30, Cl115 2.30", "Cl114": "Sn113 2.30"}, "bader_charges_e": {"Sn113": 2.03, "Cl114": -0.51}, "homo_lumo_gap_eV": {"r²SCAN+rVV10": 4.76, "HSE06-D3(BJ)": 5.73}}, {"state": "the adsorbed complex", "is": "a minimum off the path, the lowest that was found with the gas whole, which may lie at another site", "energy_eV": -0.66, "lengths_Å": {"Sn113–Cl114": 2.33, "Sn113–O105": 2.37, "Cl117–H102": 2.35}, "stiff_vibrations_per_cm": [3521, 3702], "bonded_neighbours_Å": {"H102": "O98 0.97", "O105": "H109 0.98, Si81 1.66, Sn113 2.37", "Sn113": "Cl115 2.31, Cl116 2.33, Cl114 2.33, Cl117 2.34, O105 2.37", "Cl114": "Sn113 2.33", "Cl117": "Sn113 2.34"}, "bader_charges_e": {"H102": 0.68, "O105": -1.49, "Sn113": 2.1, "Cl114": -0.54, "Cl117": -0.54, "sum over the atoms from the gas": -0.02}, "gap_eV": {"r²SCAN+rVV10": 4.18, "HSE06-D3(BJ)": 5.13}, "dipole_e_Å": -0.49, "other_bonds_since_the_reactants": "O105–Sn113 formed"}, {"state": "the path's start", "is": "a minimum", "energy_eV": -0.5, "lengths_Å": {"H109–Cl114": 3.04, "Sn113–O98": 2.74, "O105–H109": 0.96, "H102–O105": 2.17, "Sn113–Cl114": 2.32, "O98–H102": 0.98}}, {"state": "saddle 1", "is": "a saddle", "energy_eV": 0.19, "lengths_Å": {"H109–Cl114": 1.9, "Sn113–O98": 1.99, "O105–H109": 1.04, "H102–O105": 0.99, "Sn113–Cl114": 2.62, "O98–H102": 2.07}, "angles_deg": {"O105–H109–Cl114": 148, "Sn113–Cl114–H109": 98, "Cl114–Sn113–O98": 85, "H102–O98–Sn113": 96}, "stiff_vibrations_per_cm": [1591, 2608, 3401], "bonded_neighbours_Å": {"O98": "Si74 1.62, Sn113 1.99", "H102": "O105 0.99", "O105": "H102 0.99, H109 1.04, Si81 1.74", "H109": "O105 1.04", "Sn113": "O98 1.99, Cl116 2.31, Cl117 2.35, Cl115 2.37, Cl114 2.62", "Cl114": "Sn113 2.62"}, "bader_charges_e": {"O98": -1.47, "H102": 0.7, "O105": -1.43, "H109": 0.68, "Sn113": 2.16, "Cl114": -0.64}, "gap_eV": {"r²SCAN+rVV10": 3.98, "HSE06-D3(BJ)": 4.93}, "dipole_e_Å": -0.41}, {"state": "intermediate 1", "is": "a minimum", "energy_eV": -0.07, "lengths_Å": {"H109–Cl114": 1.82, "Sn113–O98": 1.94, "O105–H109": 1.05, "H102–O105": 0.99, "Sn113–Cl114": 2.57, "O98–H102": 3.6}}, {"state": "intermediate 2", "is": "a minimum", "energy_eV": -0.08, "lengths_Å": {"H109–Cl114": 1.61, "Sn113–O98": 1.95, "O105–H109": 1.15, "H102–O105": 0.97, "Sn113–Cl114": 2.72, "O98–H102": 4.67}}, {"state": "saddle 2", "is": "a saddle", "energy_eV": -0.08, "lengths_Å": {"H109–Cl114": 1.54, "Sn113–O98": 1.94, "O105–H109": 1.21, "H102–O105": 0.97, "Sn113–Cl114": 2.8, "O98–H102": 4.66}, "angles_deg": {"O105–H109–Cl114": 175, "Sn113–Cl114–H109": 101, "Cl114–Sn113–O98": 81, "H102–O98–Sn113": 89}, "stiff_vibrations_per_cm": [1397, 3768], "bonded_neighbours_Å": {"O98": "Si74 1.61, Sn113 1.94", "H102": "O105 0.97", "O105": "H102 0.97, H109 1.21, Si81 1.70", "H109": "O105 1.21, Cl114 1.54", "Sn113": "O98 1.94, Cl116 2.30, Cl117 2.32, Cl115 2.35, Cl114 2.80", "Cl114": "H109 1.54, Sn113 2.80"}, "bader_charges_e": {"O98": -1.45, "H102": 0.73, "O105": -1.45, "H109": 0.57, "Sn113": 2.18, "Cl114": -0.59}, "gap_eV": {"r²SCAN+rVV10": 4.36, "HSE06-D3(BJ)": 5.32}, "dipole_e_Å": -0.17}, {"state": "the path's end", "is": "a minimum", "energy_eV": -0.11, "lengths_Å": {"H109–Cl114": 1.36, "Sn113–O98": 1.93, "O105–H109": 1.53, "H102–O105": 0.96, "Sn113–Cl114": 3.2, "O98–H102": 4.68}, "stiff_vibrations_per_cm": [1974, 3799], "bonded_neighbours_Å": {"O98": "Si74 1.62, Sn113 1.93", "H102": "O105 0.96", "O105": "H102 0.96, Si81 1.66", "H109": "Cl114 1.36", "Sn113": "O98 1.93, Cl116 2.29, Cl117 2.30, Cl115 2.33", "Cl114": "H109 1.36"}, "bader_charges_e": {"O98": -1.44, "H102": 0.66, "O105": -1.42, "H109": 0.47, "Sn113": 2.17, "Cl114": -0.49}, "gap_eV": {"r²SCAN+rVV10": 4.18, "HSE06-D3(BJ)": 5.39}, "dipole_e_Å": 0.03}, {"state": "the surface after the step", "is": "a minimum", "lengths_Å": {"Sn113–O98": 1.92, "H102–O105": 0.96, "O98–H102": 4.3}, "stiff_vibrations_per_cm": [3850], "bonded_neighbours_Å": {"O98": "Si74 1.62, Sn113 1.92", "H102": "O105 0.96", "O105": "H102 0.96, Si81 1.63", "Sn113": "O98 1.92, Cl116 2.29, Cl115 2.30, Cl117 2.30"}, "bader_charges_e": {"O98": -1.44, "H102": 0.67, "O105": -1.46, "Sn113": 2.18}, "gap_eV": {"r²SCAN+rVV10": 4.05, "HSE06-D3(BJ)": 5.28}, "band_edges_from_the_vacuum_eV": {"r²SCAN+rVV10": {"highest_filled": -7.89, "lowest_empty": -3.84}, "HSE06-D3(BJ)": {"highest_filled": -8.81, "lowest_empty": -3.54}}, "dipole_e_Å": 0.18}, {"state": "the leaving gas", "is": "a molecule of HCl", "lengths_Å": {"H109–Cl114": 1.28}, "stiff_vibrations_per_cm": [2973], "bonded_neighbours_Å": {"H109": "Cl114 1.28", "Cl114": "H109 1.28"}, "bader_charges_e": {"H109": 0.29, "Cl114": -0.29}, "homo_lumo_gap_eV": {"r²SCAN+rVV10": 7.8, "HSE06-D3(BJ)": 8.31}}]}, "structures": {"about": "Positions in Å of the reacting groups and the atoms that hold them, with the vacuum along +z. The slab is periodic in its plane, so two bonded atoms may be printed a cell apart. The minima and saddles are r²SCAN+rVV10's.", "the path's start": "Si74 1.27 10.56 12.39; Si81 5.06 12.28 12.75; O98 1.55 11.09 13.93; H102 2.50 11.23 14.12; O105 4.64 11.58 14.17; H109 5.06 10.75 14.41; Sn113 0.76 10.21 16.40; Cl114 2.98 9.54 16.27; Cl115 0.44 12.50 16.48; Cl116 -0.68 9.00 15.09; Cl117 0.21 9.58 18.56", "saddle 1": "Si74 1.34 10.60 12.35; Si81 5.10 12.34 12.65; O98 1.69 11.28 13.78; H102 3.55 12.08 14.23; O105 4.52 11.88 14.22; H109 4.53 10.99 14.75; Sn113 1.21 10.87 15.67; Cl114 3.56 9.74 15.80; Cl115 -0.95 11.84 15.55; Cl116 0.42 8.81 16.39; Cl117 2.23 12.71 16.71", "saddle 2": "Si74 1.23 10.57 12.33; Si81 5.15 12.32 12.71; O98 1.35 11.31 13.75; H102 5.84 11.87 14.84; O105 5.04 11.77 14.31; H109 4.30 10.95 14.83; Sn113 0.95 11.10 15.64; Cl114 3.48 9.89 15.57; Cl115 -1.20 12.06 15.72; Cl116 0.40 9.04 16.52; Cl117 2.12 12.76 16.77", "the path's end": "Si74 1.22 10.57 12.36; Si81 5.14 12.32 12.76; O98 1.31 11.29 13.81; H102 5.84 11.85 14.83; O105 5.04 11.74 14.31; H109 4.18 10.68 15.00; Sn113 0.65 11.11 15.62; Cl114 3.52 9.70 15.67; Cl115 -1.49 12.04 15.69; Cl116 0.26 8.98 16.36; Cl117 1.90 12.55 16.90"}, "run_times": ["search for the step's paths with the learned potential PET-MAD and D3(BJ) (117 atoms): 4,464 s on 16 vCPUs (AMD EPYC).", "first guesses at the step's saddles with the learned potential PET-MAD and D3(BJ) (117 atoms): 427 s on 16 vCPUs (AMD EPYC).", "searches for saddles and their ends with a learned potential, and not DFT, 3 runs (117 atoms): 28 to 127 s each on one shared H100.", "relaxations with a learned potential, and not DFT, 2 runs (115 to 117 atoms): 32 to 43 s each on one shared H100.", "checks of the proposed structures with the learned potential PET-MAD and D3(BJ), 2 runs (117 atoms): 67 to 368 s each on 8 vCPUs (AMD EPYC).", "search for the lowest product with the learned potential PET-MAD and D3(BJ) (117 atoms): 492 s on 16 vCPUs (AMD EPYC).", "single points of a molecule or a capped cluster in HSE06-D3(BJ), ωB97M-V, r²SCAN+rVV10, in a triple-zeta basis, in PySCF, 8 runs (2 to 17 atoms): 9 to 244 s each on 8 vCPUs (AMD EPYC, Intel Xeon).", "CCSD(T) of a molecule or a capped cluster in a triple-zeta basis, with MP2 in a quadruple-zeta one, in PySCF, 3 runs (2 to 12 atoms): 6 to 91 s each on 8 vCPUs (AMD EPYC).", "CCSD(T) of a molecule or a capped cluster in a triple-zeta basis, with MP2 in a quadruple-zeta one, in PySCF, 5 runs (15 to 17 atoms): 853 to 1,565 s each on 16 vCPUs (AMD EPYC, Intel Xeon)."]}